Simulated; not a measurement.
{"formula": "Cs2Na2CeO4", "space_group": "C2/m", "property": "relaxed structure and formation energy", "method": {"name": "r²SCAN", "program": "dft", "known_error": "On oxides and halides in our tests, it missed measured formation enthalpies by 0.07 eV per atom and volumes by 1% on average. Its competing phases and elements may have used any of our builds. Put on one zero, their energies agreed within 0.13 meV per atom in nine of ten, but about one magnetic run in fifty ended in another state."}, "notes": ["A learned potential took the relaxation's first steps, and DFT finished it. No distortion of lower symmetry was looked for, except any that an order of spins or orbitals brings, so the crystal may be unstable against one.", "The hull is built from a list of measured and predicted phases of these elements, in the same method. Most of those were relaxed by a learned potential and then loosely by DFT, which in a few left the potential's cell as it was.", "A label such as O1 counts that element's sites, in the structure's order.", "The formation energy is relative to bcc Cs, bcc Na, fcc Ce and O₂ molecules.", "Our list of phases has no other structure of this formula, so none was compared.", "The gap in r²SCAN is typically 20 to 30% too narrow, by our tests."], "structure": {"cell": {"a": 13.792, "b": 3.756, "c": 6.921, "beta": 109.95}, "sites": [["Cs", "4i", 0.1377, 0, 0.5414], ["Na", "4i", 0.3216, 0, 0.0308], ["Ce", "2a", 0, 0, 0], ["O", "4i", 0.1721, 0, 0.1301], ["O", "4i", 0.4914, 0, 0.2035]], "relaxed_in": "r²SCAN", "before_relaxation": {"source": "a calculated one from the Alexandria database", "space_group": "C2/m", "cell": {"a": 13.992, "b": 3.79, "c": 7.057, "beta": 110.58}, "sites": [["Cs", "4i", 0.1368, 0, 0.5356], ["Na", "4i", 0.3229, 0, 0.0309], ["Ce", "2a", 0, 0, 0], ["O", "4i", 0.1715, 0, 0.1306], ["O", "4i", 0.4932, 0, 0.2017]]}}, "values": {"formation_energy_eV_per_atom": -2.112, "energy_above_hull_meV_per_atom": 44, "cohesive_energy_eV_per_atom": 4.21, "band_gap_eV": 2.47, "gap_is_direct": false, "least_direct_gap_eV": 2.49, "density_g_per_cm3": 5.08, "volume_Å3_per_atom": 18.72, "magnetic_order": "none", "dimensions_of_bonding": 3, "is_polar": false, "nearest_neighbours_Å": {"Na–O": 2.2, "Ce–O": 2.23, "Cs–O": 3.04}, "neighbours": {"Cs": "7 O at 3.04 to 3.46 Å and 3 Na (2 at 3.39 and 1 at 3.47 Å) [1 more O at 3.94 Å]", "Na": "4 O (2 at 2.20, 1 at 2.24 and 1 at 2.38 Å) [NaO₄, with angles of 93, 109, 117 and 134°]", "Ce": "6 O (2 at 2.23 and 4 at 2.37 Å) [CeO₆ octahedron, angles 75 to 105°]", "O1": "3 Na (2 at 2.20 and 1 at 2.38 Å), 1 Ce at 2.23 Å and 3 Cs (1 at 3.04 and 2 at 3.39 Å)", "O2": "1 Na at 2.24 Å, 2 Ce at 2.37 Å and 4 Cs (2 at 3.14 and 2 at 3.46 Å)"}, "shortest_distances_of_other_pairs_Å": {"Na–Na": 2.65, "Na–Ce": 3.16, "Cs–Ce": 3.58, "Cs–Cs": 3.64, "Ce–Ce": 3.76}, "lowest_mixture_of_other_formulas": [{"formula": "Cs4CeO4", "space_group": "P-1", "share_of_atoms": 0.5, "formation_energy_eV_per_atom": -2.078, "structure_is_by_analogy": true}, {"formula": "Na2CeO3", "space_group": "C2/c", "share_of_atoms": 0.333, "formation_energy_eV_per_atom": -2.673, "structure_is_from": "the Materials Project"}, {"formula": "Na2O", "space_group": "Fm-3m", "share_of_atoms": 0.167, "formation_energy_eV_per_atom": -1.356, "structure_is_from": "the Materials Project"}], "energy_above_that_mixture_meV_per_atom": 44}, "notes_on_the_results": {"notes": ["Through its 4 O, Na shares edges with 2 Na and 2 Ce, and corners with 2 Na (Na–O–Na 117°) and 1 Ce. Through its 6 O, Ce shares edges with 4 Na and 2 Ce, and corners with 2 Na. That count leaves out Cs.", "No moments survive from a start with parallel spins.", "The band gap is indirect, from the zone-boundary point k = (1, 0, 0) to Γ. The least direct gap lies at the zone-boundary point k = (1, 0, 0). Here k is in the reciprocal axes of the conventional cell."]}, "run_times": {"relaxation_and_ground_state": ["The learned potential PET-MAD, first guess at the structure, which DFT may not use (9 atoms): 16 s on 4 vCPUs (AMD EPYC).", "r²SCAN single point, 2 runs (9 atoms): 12 s (60 k-points, spin-polarised) and 22 s (240 k-points) on 4 vCPUs (Intel Xeon).", "r²SCAN relaxation (9 atoms, 60 k-points, 6 steps): 14 s on 4 vCPUs (Intel Xeon).", "r²SCAN single point with band energies, 2 runs (9 atoms, 60 k-points): 15 s (bands at 25 k-points) and 18 s (bands at 112 k-points) on 4 vCPUs (Intel Xeon).", "Together these used 6.5 vCPU-minutes."]}}